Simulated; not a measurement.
{"formula": "Y2PoS2", "space_group": "P-3m1", "property": "orbital make-up of the electronic states", "method": {"name": "r²SCAN+rVV10, with Löwdin's projections of the states", "program": "our DFT code", "known_error": "In our tests on 61 crystals, our DFT code and VASP agreed within 0.05 eV on a centre and 1 point on a share nine times in ten, but another choice of orbitals often changes a share by 10 to 60% of itself, and typically moves a centre by 0.1 eV, or by 0.3 for an early metal's d and 0.7 for a metal's p."}, "notes": ["Our DFT code projects the states on free atoms' orbitals, made orthogonal by Löwdin's method, and our own script averages over energy, so counts and shares are approximate.", "A shell's centre is the mean energy of the middle 80% of its filled states, over all its element's atoms, and its marks are the means around their 10% and 90% points. Its count includes its share of the bonds, so a formally empty shell has one too.", "Energies are from the valence-band top, and states are counted down to −17 eV. A shell may have gaps between its marks, so its centre is a mean and needn't be a level. Weight in a distant band can pull a mark far out, and the centre too.", "The shares of the highest filled and the lowest empty state are means over any states that are degenerate with them. Those within 0.3 eV can differ, since a flatter band nearby can outweigh that state.", "The rest of the states lies in shells that aren't named, such as most elements' outer s, or in no orbital, as between the atoms. Most metals' empty p shells aren't projected on, so their neighbours' counts and shares take in part of that weight.", "The d shell of Y is wide enough to take in part of the neighbours' states, so its weight in the filled states can be too high.", "These states are calculated without spin–orbit coupling, which would split Po 6p.", "The remaining notes are on the crystal's structure and ground state.", "Nearly all the compounds of Po from which the hull is built are copies of like elements' compounds, so a missing competing phase is likelier than usual.", "Without spin–orbit coupling, the gap in r²SCAN+rVV10 of a compound of Pb, Bi or Po can be far wider than the real one, as it is in PbTe and Bi₂Te₃.", "With spin–orbit coupling a gap in r²SCAN+rVV10 is usually too narrow, so it needn't be nearer the real one than the gap without."], "values": {"filled_shells": {"Y 4d": {"electrons_per_atom": 1.8, "centre_eV": null, "lower_mark_eV": null, "upper_mark_eV": -1.0}, "Po 6p": {"electrons_per_atom": 4.7, "centre_eV": -1.62, "lower_mark_eV": -3.5, "upper_mark_eV": -0.6}, "S 3p": {"electrons_per_atom": 4.7, "centre_eV": -2.9, "lower_mark_eV": -4.1, "upper_mark_eV": -1.2}}, "shares_within_0.3_eV_of_the_valence_band_top_percent": {"Po 6p": 67, "S 3p": 23, "Y 4d": 8, "the rest": 2}, "shares_within_0.3_eV_of_the_conduction_band_bottom_percent": {"Y 4d": 88, "S 3p": 3, "Po 6p": 1, "the rest": 8}, "shares_of_the_highest_filled_state_percent": {"S 3p": 55, "Po 6p": 41, "Y 4d": 3, "the rest": 2}, "shares_of_the_lowest_empty_state_percent": {"Y 4d": 90, "S 3p": 2, "the rest": 8}}, "structure": {"cell": {"a": 4.496, "c": 7.737}, "sites": [["Y", "2d", "1/3", "2/3", 0.2745], ["Po", "1a", 0, 0, 0], ["S", "2d", "1/3", "2/3", 0.634]], "relaxed_in": "r²SCAN+rVV10", "starting_structure": "a guess, made by putting other elements into another crystal's structure, with its cell estimated from like compounds, by learned potentials and a fit to DFT's volumes"}, "ground_state": {"method": "r²SCAN+rVV10", "program": "our DFT code", "energy_above_hull_meV_per_atom": 15, "magnetic_order": "none"}, "notes_on_the_results": {"notes": ["Part of Y 4d lies far down, among the s bands, which pull its lower mark down to −11.2 eV, and can pull its centre too, which comes out at −3.45 eV, so neither is given as a value."]}, "run_times": {"this_property": ["Our DFT code, r²SCAN+rVV10 single point with density of states (5 atoms, 196 k-points, 1,372-point k-mesh for the density of states): 13 s on 16 vCPUs (Intel Xeon)."]}}